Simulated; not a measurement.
{"series": "A molecule breaks one of a surface atom's bonds (the etchant: HCl; the proton's relay: none; the surface: Si(100)-(2×1), with one Cl on each dimer atom; the site: 1; the bond: to *SiCl (a dimer bond); the atom's end groups: Cl; the atom's bonds to the solid: 3)", "what_changes": "the dopant", "about": "These values are gathered from the members' own records, and the series may have further members that aren't given here. A pair of members is compared in the methods that have both. The methods disagree on it if two put it in opposite orders, each by more than any stated margin, and it's otherwise too close to tell if one is within that margin. Signs are counted likewise. A percentage is null where the mean size is within the margin. Agreement between methods doesn't show that they're right.", "quantities": [{"quantity": "the barrier from the lowest earlier minimum on the surface to the saddle, in eV", "methods_and_checks": ["Plane-wave PAW DFT on slabs in VASP 6.6.1, with no zero-point terms. A learned potential proposed the structures, r²SCAN+rVV10 converged them, and any other method is a single point on those. Where 17 saddles from the same search were set against experiments, mostly for small molecules on silicon and metals, r²SCAN+rVV10's energy from the gas was off by 0.38 eV on average (70% of their mean size), and too low in 16. Against seven measured activation energies of eliminations from silanes, halodisilanes and germanes in the gas, r²SCAN+rVV10 with zero-point terms was off by 0.18 eV on average (8%), and missed our mark on the changes between like reactions (0.28 eV off, or about 100% of their mean size). On those molecules ωB97M-V (7%) and CCSD(T) (5%) met our marks. The highest step of one atom's removal didn't predict the measured activation energies of eight whole etches of Si and SiO₂, and missed our mark. Three of those, all by halogens or their atoms, had a stage for which no path to a stable product was found, and the other five were off by 0.8 eV on average (about 80%). These checks, and any counts of repeated searches, are from calculations in our DFT code, another code. The quickest 26 of 28 steps that were searched afresh in both codes had the same sort of outcome, though in one a search found only a part of the path. Their r²SCAN+rVV10 barriers and other energies differed by a mean 0.018 eV (under 2%), and by at most 0.05 eV but for two reaction energies (0.13 and 0.28 eV), whose searches probably found different products. The other 2 weren't compared. RPBE has no dispersion term, so can put a state that dispersion binds, as it does a large adsorbed molecule, far too high. The methods' agreement is therefore also counted without it. One dopant atom in so small a slab is very heavy doping (about 2% of its Si atoms), with no depletion layer. Where its carrier leaves the band for the reacting site, the k-mesh is coarse: in our DFT code a finer one lowered two such barriers on B-doped Si by 0.09 eV (6%). "], "members": [{"member": "As", "note": "Its own record lists a doubt.", "r²SCAN+rVV10": 1.71, "HSE06-D3(BJ)": 1.94, "rev-vdW-DF2": 1.56, "RPBE": 2.27}, {"member": "P", "note": "Its own record lists a doubt.", "r²SCAN+rVV10": 1.67, "HSE06-D3(BJ)": 1.91, "rev-vdW-DF2": 1.51, "RPBE": 2.24}], "agreement": {"margin": 0.03, "all methods but RPBE": {"on_each_member's_sign": {"agree": 2, "disagree": 0}, "on_each_pair's_order": {"agree": 0, "disagree": 0, "too_close_to_tell": 1}}, "all methods": {"on_each_member's_sign": {"agree": 2, "disagree": 0}, "on_each_pair's_order": {"agree": 0, "disagree": 0, "too_close_to_tell": 1}}, "HSE06-D3(BJ) against r²SCAN+rVV10": {"on_each_member's_sign": {"agree": 2, "disagree": 0}, "on_each_pair's_order": {"agree": 0, "disagree": 0, "too_close_to_tell": 1}, "mean_difference": 0.235, "mean_absolute_difference_as_percent_of_the_mean_size": 13.9, "mean_absolute_difference_in_changes_between_members_as_percent_of_their_mean_size": 25.0}, "rev-vdW-DF2 against r²SCAN+rVV10": {"on_each_member's_sign": {"agree": 2, "disagree": 0}, "on_each_pair's_order": {"agree": 1, "disagree": 0}, "mean_difference": -0.155, "mean_absolute_difference_as_percent_of_the_mean_size": 9.2, "mean_absolute_difference_in_changes_between_members_as_percent_of_their_mean_size": 25.0}, "RPBE against r²SCAN+rVV10": {"on_each_member's_sign": {"agree": 2, "disagree": 0}, "on_each_pair's_order": {"agree": 0, "disagree": 0, "too_close_to_tell": 1}, "mean_difference": 0.565, "mean_absolute_difference_as_percent_of_the_mean_size": 33.4, "mean_absolute_difference_in_changes_between_members_as_percent_of_their_mean_size": 25.0}}}, {"quantity": "the largest rise on the whole way from the reactants to the products, any desorption included, in eV", "methods_and_checks": ["Plane-wave PAW DFT on slabs in VASP 6.6.1, with no zero-point terms. A learned potential proposed the structures, r²SCAN+rVV10 converged them, and any other method is a single point on those. Where 17 saddles from the same search were set against experiments, mostly for small molecules on silicon and metals, r²SCAN+rVV10's energy from the gas was off by 0.38 eV on average (70% of their mean size), and too low in 16. Against seven measured activation energies of eliminations from silanes, halodisilanes and germanes in the gas, r²SCAN+rVV10 with zero-point terms was off by 0.18 eV on average (8%), and missed our mark on the changes between like reactions (0.28 eV off, or about 100% of their mean size). On those molecules ωB97M-V (7%) and CCSD(T) (5%) met our marks. The highest step of one atom's removal didn't predict the measured activation energies of eight whole etches of Si and SiO₂, and missed our mark. Three of those, all by halogens or their atoms, had a stage for which no path to a stable product was found, and the other five were off by 0.8 eV on average (about 80%). These checks, and any counts of repeated searches, are from calculations in our DFT code, another code. The quickest 26 of 28 steps that were searched afresh in both codes had the same sort of outcome, though in one a search found only a part of the path. Their r²SCAN+rVV10 barriers and other energies differed by a mean 0.018 eV (under 2%), and by at most 0.05 eV but for two reaction energies (0.13 and 0.28 eV), whose searches probably found different products. The other 2 weren't compared. RPBE has no dispersion term, so can put a state that dispersion binds, as it does a large adsorbed molecule, far too high. The methods' agreement is therefore also counted without it. One dopant atom in so small a slab is very heavy doping (about 2% of its Si atoms), with no depletion layer. Where its carrier leaves the band for the reacting site, the k-mesh is coarse: in our DFT code a finer one lowered two such barriers on B-doped Si by 0.09 eV (6%). "], "members": [{"member": "As", "note": "Its own record lists a doubt.", "r²SCAN+rVV10": 1.71, "HSE06-D3(BJ)": 1.94, "rev-vdW-DF2": 1.56, "RPBE": 2.32}, {"member": "P", "note": "Its own record lists a doubt.", "r²SCAN+rVV10": 1.67, "HSE06-D3(BJ)": 1.91, "rev-vdW-DF2": 1.51, "RPBE": 2.27}], "agreement": {"margin": 0.03, "all methods but RPBE": {"on_each_member's_sign": {"agree": 2, "disagree": 0}, "on_each_pair's_order": {"agree": 0, "disagree": 0, "too_close_to_tell": 1}}, "all methods": {"on_each_member's_sign": {"agree": 2, "disagree": 0}, "on_each_pair's_order": {"agree": 0, "disagree": 0, "too_close_to_tell": 1}}, "HSE06-D3(BJ) against r²SCAN+rVV10": {"on_each_member's_sign": {"agree": 2, "disagree": 0}, "on_each_pair's_order": {"agree": 0, "disagree": 0, "too_close_to_tell": 1}, "mean_difference": 0.235, "mean_absolute_difference_as_percent_of_the_mean_size": 13.9, "mean_absolute_difference_in_changes_between_members_as_percent_of_their_mean_size": 25.0}, "rev-vdW-DF2 against r²SCAN+rVV10": {"on_each_member's_sign": {"agree": 2, "disagree": 0}, "on_each_pair's_order": {"agree": 1, "disagree": 0}, "mean_difference": -0.155, "mean_absolute_difference_as_percent_of_the_mean_size": 9.2, "mean_absolute_difference_in_changes_between_members_as_percent_of_their_mean_size": 25.0}, "RPBE against r²SCAN+rVV10": {"on_each_member's_sign": {"agree": 2, "disagree": 0}, "on_each_pair's_order": {"agree": 1, "disagree": 0}, "mean_difference": 0.605, "mean_absolute_difference_as_percent_of_the_mean_size": 35.8, "mean_absolute_difference_in_changes_between_members_as_percent_of_their_mean_size": 25.0}}}, {"quantity": "the saddle's energy from the gas, in eV", "methods_and_checks": ["Plane-wave PAW DFT on slabs in VASP 6.6.1, with no zero-point terms. A learned potential proposed the structures, r²SCAN+rVV10 converged them, and any other method is a single point on those. Where 17 saddles from the same search were set against experiments, mostly for small molecules on silicon and metals, r²SCAN+rVV10's energy from the gas was off by 0.38 eV on average (70% of their mean size), and too low in 16. Against seven measured activation energies of eliminations from silanes, halodisilanes and germanes in the gas, r²SCAN+rVV10 with zero-point terms was off by 0.18 eV on average (8%), and missed our mark on the changes between like reactions (0.28 eV off, or about 100% of their mean size). On those molecules ωB97M-V (7%) and CCSD(T) (5%) met our marks. The highest step of one atom's removal didn't predict the measured activation energies of eight whole etches of Si and SiO₂, and missed our mark. Three of those, all by halogens or their atoms, had a stage for which no path to a stable product was found, and the other five were off by 0.8 eV on average (about 80%). These checks, and any counts of repeated searches, are from calculations in our DFT code, another code. The quickest 26 of 28 steps that were searched afresh in both codes had the same sort of outcome, though in one a search found only a part of the path. Their r²SCAN+rVV10 barriers and other energies differed by a mean 0.018 eV (under 2%), and by at most 0.05 eV but for two reaction energies (0.13 and 0.28 eV), whose searches probably found different products. The other 2 weren't compared. RPBE has no dispersion term, so can put a state that dispersion binds, as it does a large adsorbed molecule, far too high. The methods' agreement is therefore also counted without it. One dopant atom in so small a slab is very heavy doping (about 2% of its Si atoms), with no depletion layer. Where its carrier leaves the band for the reacting site, the k-mesh is coarse: in our DFT code a finer one lowered two such barriers on B-doped Si by 0.09 eV (6%). "], "members": [{"member": "As", "note": "Its own record lists a doubt.", "r²SCAN+rVV10": 1.55, "HSE06-D3(BJ)": 1.77, "rev-vdW-DF2": 1.41, "RPBE": 2.32}, {"member": "P", "note": "Its own record lists a doubt.", "r²SCAN+rVV10": 1.51, "HSE06-D3(BJ)": 1.75, "rev-vdW-DF2": 1.37, "RPBE": 2.27}], "agreement": {"margin": 0.03, "all methods but RPBE": {"on_each_member's_sign": {"agree": 2, "disagree": 0}, "on_each_pair's_order": {"agree": 0, "disagree": 0, "too_close_to_tell": 1}}, "all methods": {"on_each_member's_sign": {"agree": 2, "disagree": 0}, "on_each_pair's_order": {"agree": 0, "disagree": 0, "too_close_to_tell": 1}}, "HSE06-D3(BJ) against r²SCAN+rVV10": {"on_each_member's_sign": {"agree": 2, "disagree": 0}, "on_each_pair's_order": {"agree": 0, "disagree": 0, "too_close_to_tell": 1}, "mean_difference": 0.23, "mean_absolute_difference_as_percent_of_the_mean_size": 15.0, "mean_absolute_difference_in_changes_between_members_as_percent_of_their_mean_size": 50.0}, "rev-vdW-DF2 against r²SCAN+rVV10": {"on_each_member's_sign": {"agree": 2, "disagree": 0}, "on_each_pair's_order": {"agree": 1, "disagree": 0}, "mean_difference": -0.14, "mean_absolute_difference_as_percent_of_the_mean_size": 9.2, "mean_absolute_difference_in_changes_between_members_as_percent_of_their_mean_size": 0.0}, "RPBE against r²SCAN+rVV10": {"on_each_member's_sign": {"agree": 2, "disagree": 0}, "on_each_pair's_order": {"agree": 1, "disagree": 0}, "mean_difference": 0.765, "mean_absolute_difference_as_percent_of_the_mean_size": 50.0, "mean_absolute_difference_in_changes_between_members_as_percent_of_their_mean_size": 25.0}}}, {"quantity": "the adsorption energy, in eV", "methods_and_checks": ["Plane-wave PAW DFT on slabs in VASP 6.6.1, with no zero-point terms. A learned potential proposed the structures, r²SCAN+rVV10 converged them, and any other method is a single point on those. Where 17 saddles from the same search were set against experiments, mostly for small molecules on silicon and metals, r²SCAN+rVV10's energy from the gas was off by 0.38 eV on average (70% of their mean size), and too low in 16. Against seven measured activation energies of eliminations from silanes, halodisilanes and germanes in the gas, r²SCAN+rVV10 with zero-point terms was off by 0.18 eV on average (8%), and missed our mark on the changes between like reactions (0.28 eV off, or about 100% of their mean size). On those molecules ωB97M-V (7%) and CCSD(T) (5%) met our marks. The highest step of one atom's removal didn't predict the measured activation energies of eight whole etches of Si and SiO₂, and missed our mark. Three of those, all by halogens or their atoms, had a stage for which no path to a stable product was found, and the other five were off by 0.8 eV on average (about 80%). These checks, and any counts of repeated searches, are from calculations in our DFT code, another code. The quickest 26 of 28 steps that were searched afresh in both codes had the same sort of outcome, though in one a search found only a part of the path. Their r²SCAN+rVV10 barriers and other energies differed by a mean 0.018 eV (under 2%), and by at most 0.05 eV but for two reaction energies (0.13 and 0.28 eV), whose searches probably found different products. The other 2 weren't compared. RPBE has no dispersion term, so can put a state that dispersion binds, as it does a large adsorbed molecule, far too high. The methods' agreement is therefore also counted without it. One dopant atom in so small a slab is very heavy doping (about 2% of its Si atoms), with no depletion layer. Where its carrier leaves the band for the reacting site, the k-mesh is coarse: in our DFT code a finer one lowered two such barriers on B-doped Si by 0.09 eV (6%). "], "members": [{"member": "As", "note": "Its own record lists a doubt.", "r²SCAN+rVV10": -0.16, "HSE06-D3(BJ)": -0.17, "rev-vdW-DF2": -0.15, "RPBE": 0.05}, {"member": "P", "note": "Its own record lists a doubt.", "r²SCAN+rVV10": -0.15, "HSE06-D3(BJ)": -0.16, "rev-vdW-DF2": -0.14, "RPBE": 0.04}], "agreement": {"margin": 0.03, "all methods but RPBE": {"on_each_member's_sign": {"agree": 2, "disagree": 0}, "on_each_pair's_order": {"agree": 0, "disagree": 0, "too_close_to_tell": 1}}, "all methods": {"on_each_member's_sign": {"agree": 0, "disagree": 2}, "on_each_pair's_order": {"agree": 0, "disagree": 0, "too_close_to_tell": 1}}, "HSE06-D3(BJ) against r²SCAN+rVV10": {"on_each_member's_sign": {"agree": 2, "disagree": 0}, "on_each_pair's_order": {"agree": 0, "disagree": 0, "too_close_to_tell": 1}, "mean_difference": -0.01, "mean_absolute_difference_as_percent_of_the_mean_size": 6.5, "mean_absolute_difference_in_changes_between_members_as_percent_of_their_mean_size": null}, "rev-vdW-DF2 against r²SCAN+rVV10": {"on_each_member's_sign": {"agree": 2, "disagree": 0}, "on_each_pair's_order": {"agree": 0, "disagree": 0, "too_close_to_tell": 1}, "mean_difference": 0.01, "mean_absolute_difference_as_percent_of_the_mean_size": 6.5, "mean_absolute_difference_in_changes_between_members_as_percent_of_their_mean_size": null}, "RPBE against r²SCAN+rVV10": {"on_each_member's_sign": {"agree": 0, "disagree": 2}, "on_each_pair's_order": {"agree": 0, "disagree": 0, "too_close_to_tell": 1}, "mean_difference": 0.2, "mean_absolute_difference_as_percent_of_the_mean_size": 129.0, "mean_absolute_difference_in_changes_between_members_as_percent_of_their_mean_size": null}}}, {"quantity": "the reaction energy, in eV", "methods_and_checks": ["Plane-wave PAW DFT on slabs in VASP 6.6.1, with no zero-point terms. A learned potential proposed the structures, r²SCAN+rVV10 converged them, and any other method is a single point on those. Where 17 saddles from the same search were set against experiments, mostly for small molecules on silicon and metals, r²SCAN+rVV10's energy from the gas was off by 0.38 eV on average (70% of their mean size), and too low in 16. Against seven measured activation energies of eliminations from silanes, halodisilanes and germanes in the gas, r²SCAN+rVV10 with zero-point terms was off by 0.18 eV on average (8%), and missed our mark on the changes between like reactions (0.28 eV off, or about 100% of their mean size). On those molecules ωB97M-V (7%) and CCSD(T) (5%) met our marks. The highest step of one atom's removal didn't predict the measured activation energies of eight whole etches of Si and SiO₂, and missed our mark. Three of those, all by halogens or their atoms, had a stage for which no path to a stable product was found, and the other five were off by 0.8 eV on average (about 80%). These checks, and any counts of repeated searches, are from calculations in our DFT code, another code. The quickest 26 of 28 steps that were searched afresh in both codes had the same sort of outcome, though in one a search found only a part of the path. Their r²SCAN+rVV10 barriers and other energies differed by a mean 0.018 eV (under 2%), and by at most 0.05 eV but for two reaction energies (0.13 and 0.28 eV), whose searches probably found different products. The other 2 weren't compared. RPBE has no dispersion term, so can put a state that dispersion binds, as it does a large adsorbed molecule, far too high. The methods' agreement is therefore also counted without it. One dopant atom in so small a slab is very heavy doping (about 2% of its Si atoms), with no depletion layer. Where its carrier leaves the band for the reacting site, the k-mesh is coarse: in our DFT code a finer one lowered two such barriers on B-doped Si by 0.09 eV (6%). "], "members": [{"member": "As", "note": "Its own record lists a doubt. It's to the lowest product found. The path's own is -0.05 eV in r²SCAN+rVV10. ", "r²SCAN+rVV10": -0.28, "HSE06-D3(BJ)": -0.25, "rev-vdW-DF2": -0.22, "RPBE": 0.75}, {"member": "P", "note": "Its own record lists a doubt. It's to the lowest product found. The path's own is -0.02 eV in r²SCAN+rVV10. ", "r²SCAN+rVV10": -0.25, "HSE06-D3(BJ)": -0.22, "rev-vdW-DF2": -0.2, "RPBE": 0.78}], "agreement": {"margin": 0.03, "all methods but RPBE": {"on_each_member's_sign": {"agree": 2, "disagree": 0}, "on_each_pair's_order": {"agree": 0, "disagree": 0, "too_close_to_tell": 1}}, "all methods": {"on_each_member's_sign": {"agree": 0, "disagree": 2}, "on_each_pair's_order": {"agree": 0, "disagree": 0, "too_close_to_tell": 1}}, "HSE06-D3(BJ) against r²SCAN+rVV10": {"on_each_member's_sign": {"agree": 2, "disagree": 0}, "on_each_pair's_order": {"agree": 0, "disagree": 0, "too_close_to_tell": 1}, "mean_difference": 0.03, "mean_absolute_difference_as_percent_of_the_mean_size": 11.3, "mean_absolute_difference_in_changes_between_members_as_percent_of_their_mean_size": 0.0}, "rev-vdW-DF2 against r²SCAN+rVV10": {"on_each_member's_sign": {"agree": 2, "disagree": 0}, "on_each_pair's_order": {"agree": 0, "disagree": 0, "too_close_to_tell": 1}, "mean_difference": 0.055, "mean_absolute_difference_as_percent_of_the_mean_size": 20.8, "mean_absolute_difference_in_changes_between_members_as_percent_of_their_mean_size": 33.3}, "RPBE against r²SCAN+rVV10": {"on_each_member's_sign": {"agree": 0, "disagree": 2}, "on_each_pair's_order": {"agree": 0, "disagree": 0, "too_close_to_tell": 1}, "mean_difference": 1.03, "mean_absolute_difference_as_percent_of_the_mean_size": 388.7, "mean_absolute_difference_in_changes_between_members_as_percent_of_their_mean_size": 0.0}}}]}